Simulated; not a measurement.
{"formula": "NiPt3", "space_group": "P4/mmm", "property": "dilute substitutional solute", "of": {"solute": "Pd"}, "method": {"name": "r²SCAN supercell, relaxed in a fixed cell and corrected for its strain", "program": "dft", "known_error": "In pure non-magnetic metals, plain r²SCAN missed 22 measured heats of solution by 0.13 eV on average and up to 0.5, 32 changes of volume by 0.6 Å³ and up to 3.8, with transition metals' the worst, and 18 bindings with a vacancy by 0.07 eV and up to 0.2, and all three heats at saturation were 0.3 to 0.7 eV too high; no compound was checked; no magnet was checked in this functional."}, "notes": ["One atom of Pd took the place of one of Pt or Ni in a ferromagnetic supercell of 48 atoms that repeats every 9.3 Å, and the atoms were relaxed in the fixed cell. Each of three unlike sites was calculated.", "An element's sites are numbered in the order in which the structure lists them.", "The values leave out spin–orbit coupling.", "The remaining notes are on the crystal's structure and ground state.", "r²SCAN can give a metal moments that are too large, or that the real one lacks, and can choose the wrong order."], "values": {"replaces": "Pt", "site": ["Pt", "1b", 0, 0, 0.5], "heat_of_solution_from_its_element_eV": -0.15, "chemical_potential_of_the_replaced_atom_for_that_heat_from_its_element_eV": -0.03, "heat_of_solution_at_saturation_eV": -0.05, "change_of_volume_Å3_per_solute_atom": -0.5, "solute_moment_μB": 0.2}, "structure": {"cell": {"a": 2.744, "c": 7.564}, "sites": [["Ni", "1a", 0, 0, 0], ["Pt", "1b", 0, 0, 0.5], ["Pt", "2h", 0.5, 0.5, 0.2284]], "relaxed_in": "r²SCAN", "starting_structure": "a calculated one from the Alexandria database"}, "ground_state": {"method": "r²SCAN", "program": "dft", "energy_above_hull_meV_per_atom": 3, "magnetic_order": "ferromagnetic"}, "notes_on_the_results": {"notes": ["Its heat of solution on Pt1 is −0.15 eV, counted from fcc Pd (space group Fm-3m, ferromagnetic in r²SCAN, unlike the real metal; the moments lower that metal by about 10 meV per Pd atom), so dissolving it gives off heat. That is for the growth of the host that favours the solute most, with a chemical potential, counted from the element at 0 K, of −0.03 eV for Pt, in equilibrium with solid NiPt₂ from Alexandria and solid Ni₂Pt₇ from Alexandria. The heat would be 0.07 eV on Pt2 and 0.25 eV on Ni, in the growth that favours each. At saturation the heat on Pt1 is −0.05 eV, with chemical potentials, counted from the elements at 0 K, of −0.10 eV for Pd and −0.03 eV for Pt, in equilibrium with solid NiPt₂ from Alexandria, solid Ni₂Pt₇ from Alexandria and solid NiPdPt₂ from Alexandria. That heat depends on how stable solid NiPt₂, solid Ni₂Pt₇ and solid NiPdPt₂ really are, for which only a predicted structure was used. With little or no cost even then, it may dissolve far beyond the dilute limit, or form a compound that isn't listed.", "With the Pd on Pt1, relaxing moves the nearest atoms: 12 Pt by under 0.01 Å. The Pd stays on the site, and as nearest neighbours has 12 Pt at 2.75 to 2.82 Å. By the cell's stress and the host's bulk modulus, each atom of Pd would shrink the crystal by 0.5 Å³, or 3% of a mean atom's volume. The Pd has a moment of 0.21 μB, along the host's. It leaves the crystal's net moment as it is.", "On Pt2 the Pd would change the volume by −0.4 Å³, has a moment of 0.34 μB along the host's, and has 4 Ni at 2.60 Å and 8 Pt at 2.75 to 2.82 Å. On Ni it would change the volume by +4.5 Å³, has a moment of 0.26 μB along the host's, and has 8 Pt at 2.66 Å and 4 Ni at 2.74 Å.", "No site between the atoms was calculated. Each cell was relaxed again after the Pd had been pushed 0.3 Å off its place, so that no symmetry could hold it. That gained no more than 0.02 eV. A lower form may still have been missed. Zero-point motion and the entropy of vibrations are left out."]}, "run_times": {"this_property": ["Choice of a supercell: 3 s on 16 vCPUs (AMD EPYC).", "r²SCAN single point (4 atoms, 2,592 k-points, spin-polarised): 53 s on 4 vCPUs (AMD EPYC).", "r²SCAN single point, 2 runs (4 atoms, 2,592 k-points, spin-polarised): 48 to 60 s each on 4 vCPUs (AMD EPYC).", "r²SCAN single point, 9 runs (48 atoms, spin-polarised): from 36 s (24 k-points) to 7.6 min (6×6×6 k-mesh) on 16 vCPUs (AMD EPYC), summing to 22 min.", "r²SCAN relaxation in a fixed cell, 9 runs (48 atoms, 24 k-points, spin-polarised): from 52 s (4 steps) to 3.3 min (5 steps) on 16 vCPUs (AMD EPYC), summing to 16 min.", "Together these used 10 vCPU-hours.", "Its runs, timed or not, include those on the perfect crystal, but not any shared ones behind its elements' energies and its competing phases."]}}